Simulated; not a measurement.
{"formula": "SrCu2Al9", "space_group": "I4_1/amd", "property": "electric field gradients and quadrupole couplings", "method": {"name": "r²SCAN", "program": "dft", "known_error": "In our tests on 74 crystals, 83 quadrupole couplings of various elements lay typically 10% from the measured ones, and within 25% four times in five, though small ones can be far off."}, "notes": ["The gradients are for atoms at rest. Vzz is the tensor's principal value of largest size. A coupling is the size of eQVzz/h, for the isotope's tabulated quadrupole moment Q (Stone, IAEA, INDC(NDS)-0833, 2021). A site's number counts its element's sites in the structure's order."], "caution": "Some of these results are doubtful; see the notes after them.", "values": {"sites": {"Sr": {"Vzz_1e21_V_per_m2": -0.43, "asymmetry": 0.0, "isotope": "87Sr", "quadrupole_coupling_size_MHz": 3.16, "highest_NQR_line_MHz": 0.527}, "Cu": {"Vzz_1e21_V_per_m2": -0.39, "asymmetry": 0.67, "Vzz_axis": "towards a neighbouring Al", "isotope": "63Cu", "quadrupole_coupling_size_MHz": 2.09, "highest_NQR_line_MHz": 1.12}, "Al1": {"Vzz_1e21_V_per_m2": -0.22, "asymmetry": 0.0, "isotope": "27Al", "quadrupole_coupling_size_MHz": 0.767, "highest_NQR_line_MHz": 0.23}, "Al2": {"Vzz_1e21_V_per_m2": 0.84, "asymmetry": 0.53, "isotope": "27Al", "quadrupole_coupling_size_MHz": 2.99, "highest_NQR_line_MHz": 0.854}}}, "structure": {"origin_choice": 2, "cell": {"a": 10.731, "c": 7.132}, "sites": [["Sr", "4a", 0, 0.75, 0.125], ["Cu", "8d", 0, 0, 0.5], ["Al", "4b", 0, 0.25, 0.375], ["Al", "32i", 0.1238, 0.0491, 0.1868]], "relaxed_in": "r²SCAN", "starting_structure": "a calculated one from the Alexandria database"}, "ground_state": {"method": "r²SCAN", "program": "dft", "energy_above_hull_meV_per_atom": 58, "magnetic_order": "none"}, "notes_on_the_results": {"notes": ["At Cu, a coarser mesh of k-points changes the gradient by 15%.", "By Löwdin's projections, Cu's d orbitals hold 9.68 electrons, and dxy + dx²−y² − (dxz + dyz)/2 − dz² is −0.01, with z along the axis of Vzz. These counts move charge from anions to cations, so they compare only between sites with like neighbours, and to about 0.03 electron. A positive imbalance makes Vzz more positive, but uneven p orbitals, which aren't counted, often outweigh it.", "At Sr, Al1 and Al2, a coarser mesh of k-points may change the gradient by up to a quarter, or by 0.04 × 10²¹ V/m² where it is small."]}, "run_times": {"this_property": ["r²SCAN single point with electric field gradients, 2 runs (24 atoms): 10 s (256 k-points) and 16 s (500 k-points) on 16 vCPUs (AMD EPYC).", "r²SCAN single point (24 atoms, 256 k-points): 13 s on 16 vCPUs (AMD EPYC).", "Together these used 10 vCPU-minutes."]}}